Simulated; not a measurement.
{"material": "Zr₂Rh on InAlP₂(110)", "family": "metallic compounds on III–V and II–VI semiconductors", "design": {"semiconductor": "InAlP2", "face": "(110)", "contact": "Zr2Rh"}, "name": "Zr₂Rh on InAlP₂(110)", "semiconductor": "InAlP2", "semiconductor_face": "(110)", "contact": "Zr2Rh", "contact_structure": "relaxed from COD 1524522", "contact_space_group": "I4/mcm", "spin": "none, so any magnetic order is left out", "terminating_element": null, "segregated_element": null, "method": "Periodic cells of alternating semiconductor and contact, each with two interfaces and its own orientation of the contact, which takes the strain. The learned potential PET-MAD chose each cell's endings and arrangement. Our DFT code then relaxed all but the semiconductor's middle in r²SCAN (PAW, 480 eV). A barrier joins r²SCAN's Fermi level to the bulk's HSE06 band edges through the electrostatic potential in that middle, with spin–orbit coupling in the valence edge. It and the interface energy are means of the cell's two interfaces. The interface energy is against the bulk semiconductor and the strained contact, whose strain energy is the learned potential's, at the chemical potentials given, which are in the middle of any range that is left free, and against the pure element for any added atoms. That with no reservoir has each cell at the potentials that favour it least, of those that the two crystals allow with the difference between the two mixed elements held as given. A relaxation has settled once its forces are under 0.12 eV/Å and the next step promises under 0.03 eV, or once they are under 0.35 eV/Å and two steps have gained under 0.03 eV.", "check_against_measurements": {"summary": "This method failed its comparison with measurements on such contacts. Against 47 published barriers of cleanly laid contacts on III–V crystals, nearly all pure metals and two on an antimony-covered face, it was 0.30 eV off (root mean square), and 0.19 eV too low on average. The difference between two contacts on one crystal was 0.22 eV off, which is worse than the 0.17 eV of predicting none, though the difference between two semiconductors under one metal did beat that. These compounds, the ordered alloys and interface energies are unchecked. So these values are this method's, and aren't known to be a real contact's.", "properties": {}}, "notes": ["every interface is clean and at 0 K; the search lets the outer 3 to 4 Å of each crystal mix, which for a reactive metal can take up most or all of the contact, as that may be only 11 Å thick", "the search is short and can miss the lowest arrangement, and the barriers have no image lowering or band bending", "the k-mesh is shifted to leave out the zone's centre, so states at a band's very edge aren't sampled; a negative barrier means that the Fermi level lies in the band, and its size is rough", "VASP supplied the band edges' small steps from the k-mesh to the true extrema, and the spin–orbit shift", "the two mixed elements' chemical potentials differ as the energies of formation of InP and AlP do, or as nearly as the contact allows", "InAlP₂ is an ordered crystal, which stands for the alloy with equal parts"], "caution": "Some of these results are doubtful; see the notes after them.", "electron_barrier_eV": 0.91, "hole_barrier_eV": 1.32, "hse06_band_gap_eV": 2.23, "interface_energy_J_per_m2": -0.16, "interface_energy_with_no_reservoir_J_per_m2": 0.15, "values_are": "means over the cells", "cells_without_a_result": 0, "barrier_standard_error_eV": 0.08, "barrier_standard_error_is": "from the 0.14 eV by which such a contact's cells usually scatter", "chemical_potentials_against_the_elements_eV": {"In": -0.36, "Al": -1.1, "P": -0.36, "Zr": -0.44, "Rh": -0.89}, "cells": [{"contact_face": "(310)", "contact_strains_percent": [0.6, -2.3], "area_angstrom2": 114.2, "formula": "Al30In30P66Rh25Zr48", "electron_barrier_eV": 0.92, "hole_barrier_eV": 1.32, "interface_energy_J_per_m2": -0.21, "rough_electron_barriers_at_the_semiconductors_upper_and_lower_faces_from_the_field_in_its_middle_eV": [1.08, 0.75], "depth_of_the_deepest_atom_whose_bonding_differs_from_the_bulks_angstrom": 4.0, "k_mesh": [6, 2, 1], "largest_force_eV_per_angstrom": 0.089, "relaxation_settled": true, "thickest_mixed_layer_angstrom": 3.5, "contact_atoms": 73, "contact_atoms_over_3.6_angstrom_from_the_semiconductors": 35, "structure_from_the_learned_potential": {"lattice_angstrom": [[0.0, 5.692, 0.0], [-20.059, 0.0, 0.0], [3.845, -2.912, 37.207]], "species": ["Zr", "Zr", "Zr", "Zr", "Rh", "Rh", "Rh", "Rh", "Zr", "Zr", "Zr", "Zr", "Zr", "Zr", "Zr", "Zr", "Rh", "Rh", "Rh", "Rh", "Zr", "Zr", "Zr", "Zr", "P", "P", "P", "P", "P", "Rh", "P", "P", "Al", "P", "Al", "P", "P", "Al", "Al", "Al", "In", "In", "In", "In", "In", "P", "P", "P", "P", "P", "Al", "P", "Al", "P", "Al", "P", "Al", "P", "Al", "P", "In", "In", "In", "In", "In", "P", "P", "P", "P", "P", "Al", "P", "Al", "P", "Al", "P", "Al", "P", "Al", "P", "In", "In", "In", "In", "In", "P", "P", "P", "P", "P", "Al", "P", "Al", "P", "Al", "P", "Al", "P", "Al", "P", "In", "In", "In", "In", "In", "P", "P", "P", "P", "P", "Al", "P", "Al", "P", "Al", "P", "Al", "P", "Al", "P", "P", "P", "P", "P", "P", "In", "In", "In", "In", "In", "Al", "Al", "P", "P", "Al", "Al", "Al", "P", "P", "P", "In", "Zr", "P", "P", "In", "P", "In", "In", "In", "Zr", "Zr", "P", "Zr", "Zr", "Rh", "Rh", "Rh", "Rh", "Zr", "P", "Zr", "Zr", "P", "Zr", "Zr", "Zr", "Rh", "Zr", "Rh", "Rh", "Rh", "Zr", "Zr", "Zr", "Zr", "Zr", "Zr", "Zr", "Zr", "Rh", "Rh", "Rh", "Rh", "Zr", "Zr", "Zr", "Zr", "Zr", "Zr", "Zr", "Zr", "Rh", "Rh", "Rh", "Rh", "Zr", "Zr", "Zr", "Zr"], "cartesian_positions_angstrom": [[-19.482, 5.144, -15.127], [-9.497, 2.119, -15.025], [-6.082, 2.108, -14.954], [-16.092, 5.152, -14.904], [-11.833, 0.828, -14.688], [-1.894, 0.812, -14.756], [-1.811, 3.623, -14.782], [-11.754, 3.697, -14.633], [-4.152, 4.951, -14.467], [-14.068, 2.357, -14.403], [-17.48, 2.298, -14.463], [-7.47, 5.011, -14.452], [-0.111, 2.258, -13.119], [-10.238, 5.189, -12.884], [-3.389, 2.115, -12.724], [-13.443, 5.179, -12.673], [-5.893, 3.454, -12.618], [-15.756, 1.006, -12.636], [-5.56, 0.649, -12.531], [-15.91, 3.859, -12.332], [-1.519, 5.106, -12.424], [-18.233, 5.327, -12.317], [-11.49, 2.378, -12.072], [-8.039, 1.8, -12.193], [-7.838, 4.584, -11.872], [-17.674, 2.365, -11.84], [-14.05, 2.62, -11.746], [-3.971, 4.516, -11.82], [-19.928, 3.776, -11.056], [-9.566, 3.532, -10.606], [-2.062, 1.367, -10.335], [-9.879, 1.222, -10.225], [-11.616, 5.198, -10.278], [-13.802, 1.08, -10.154], [-15.894, 5.343, -10.27], [-6.047, 1.437, -10.169], [-17.884, 1.154, -9.994], [-4.066, 5.808, -9.892], [-0.04, 5.781, -9.857], [-7.892, 5.671, -9.778], [-14.001, 2.74, -8.083], [-1.99, 2.814, -8.113], [-5.97, 2.843, -8.056], [-18.023, 2.876, -8.018], [-10.128, 2.843, -8.0], [-15.97, 4.359, -8.068], [-12.092, 4.42, -8.035], [-3.983, 4.398, -7.994], [-0.003, 4.402, -7.934], [-8.028, 4.301, -7.914], [-16.047, 0.0, -6.018], [-18.053, 1.294, -6.018], [-12.035, 0.0, -6.018], [-14.041, 1.294, -6.018], [-8.024, 0.0, -6.018], [-10.03, 1.294, -6.018], [-4.012, 0.0, -6.018], [-6.018, 1.294, -6.018], [-20.059, 0.0, -6.018], [-2.006, 1.294, -6.018], [-18.053, 2.846, -4.012], [-14.041, 2.846, -4.012], [-10.03, 2.846, -4.012], [-6.018, 2.846, -4.012], [-2.006, 2.846, -4.012], [-16.047, 4.398, -4.012], [-12.035, 4.398, -4.012], [-8.024, 4.398, -4.012], [-4.012, 4.398, -4.012], [-20.059, 4.398, -4.012], [-16.047, 0.0, -2.006], [-18.053, 1.294, -2.006], [-12.035, 0.0, -2.006], [-14.041, 1.294, -2.006], [-8.024, 0.0, -2.006], [-10.03, 1.294, -2.006], [-4.012, 0.0, -2.006], [-6.018, 1.294, -2.006], [-20.059, 0.0, -2.006], [-2.006, 1.294, -2.006], [-18.053, 2.846, 0.0], [-14.041, 2.846, 0.0], [-10.03, 2.846, 0.0], [-6.018, 2.846, 0.0], [-2.006, 2.846, 0.0], [-16.047, 4.398, 0.0], [-12.035, 4.398, 0.0], [-8.024, 4.398, 0.0], [-4.012, 4.398, 0.0], [-20.059, 4.398, 0.0], [-16.047, 0.0, 2.006], [-18.053, 1.294, 2.006], [-12.035, 0.0, 2.006], [-14.041, 1.294, 2.006], [-8.024, 0.0, 2.006], [-10.03, 1.294, 2.006], [-4.012, 0.0, 2.006], [-6.018, 1.294, 2.006], [-20.059, 0.0, 2.006], [-2.006, 1.294, 2.006], [-18.053, 2.846, 4.012], [-14.041, 2.846, 4.012], [-10.03, 2.846, 4.012], [-6.018, 2.846, 4.012], [-2.006, 2.846, 4.012], [-16.047, 4.398, 4.012], [-12.035, 4.398, 4.012], [-8.024, 4.398, 4.012], [-4.012, 4.398, 4.012], [-20.059, 4.398, 4.012], [-16.047, 0.0, 6.018], [-18.053, 1.294, 6.018], [-12.035, 0.0, 6.018], [-14.041, 1.294, 6.018], [-8.024, 0.0, 6.018], [-10.03, 1.294, 6.018], [-4.012, 0.0, 6.018], [-6.018, 1.294, 6.018], [-20.059, 0.0, 6.018], [-2.006, 1.294, 6.018], [-4.039, 4.308, 7.885], [-20.005, 4.313, 7.941], [-8.047, 4.334, 8.009], [-12.034, 4.407, 8.035], [-16.068, 4.473, 8.065], [-2.016, 2.841, 7.996], [-6.058, 2.764, 8.068], [-14.056, 2.885, 8.074], [-10.05, 2.796, 8.091], [-17.965, 2.798, 8.13], [-20.052, 5.662, 9.82], [-3.933, 5.469, 9.909], [-2.051, 1.255, 9.959], [-6.001, 1.018, 9.959], [-12.079, 5.737, 10.023], [-16.008, 5.832, 10.049], [-8.06, 5.48, 10.086], [-10.0, 1.256, 10.141], [-14.032, 1.441, 10.152], [-18.13, 1.487, 10.411], [-3.311, 3.436, 11.571], [-0.414, 2.031, 11.82], [-15.793, 4.559, 11.983], [-7.843, 4.099, 12.102], [-5.934, 2.246, 12.118], [-11.736, 4.81, 12.167], [-0.069, 4.846, 12.362], [-10.191, 2.172, 12.54], [-14.438, 2.083, 12.703], [-17.587, 0.526, 13.166], [-17.676, 3.344, 13.234], [-3.585, 5.294, 13.508], [-9.674, 4.999, 13.74], [-6.119, 5.155, 13.85], [-1.847, 3.566, 13.961], [-1.68, 0.783, 13.977], [-12.221, 0.618, 13.972], [-12.248, 3.45, 13.982], [-14.502, 4.921, 14.218], [-19.801, 2.098, 14.384], [-4.123, 2.184, 14.473], [-7.634, 2.298, 14.557], [-17.456, 4.841, 15.38], [0.008, 4.972, 15.573], [-10.352, 2.138, 15.712], [-13.611, 2.057, 15.849], [-15.853, 0.705, 16.182], [-3.476, 4.996, 16.077], [-5.916, 3.624, 16.204], [-15.752, 3.515, 16.27], [-5.957, 0.784, 16.258], [-11.658, 4.956, 16.322], [-8.352, 5.035, 16.443], [-18.215, 2.156, 16.398], [-1.483, 2.162, 16.488], [-14.317, 5.021, 18.006], [-4.235, 2.134, 17.942], [-17.635, 5.003, 18.033], [-7.67, 2.178, 17.921], [-19.977, 3.564, 18.205], [-10.01, 0.742, 18.221], [-19.977, 0.692, 18.188], [-9.994, 3.604, 18.24], [-12.227, 2.176, 18.642], [-2.204, 4.96, 18.727], [-15.602, 2.156, 18.679], [-5.59, 4.983, 18.65], [-18.336, 2.136, 19.952], [-8.299, 5.031, 20.014], [-1.587, 2.114, 19.986], [-11.546, 5.024, 20.021], [-3.948, 0.658, 20.427], [-13.851, 3.617, 20.358], [-3.962, 3.522, 20.386], [-13.828, 0.801, 20.378], [-16.262, 5.063, 20.75], [-6.314, 2.092, 20.738], [-19.648, 4.974, 20.7], [-9.58, 2.181, 20.764]]}, "structure_relaxed_in_r2scan": {"lattice_angstrom": [[0.0, 5.692, 0.0], [-20.059, 0.0, 0.0], [3.959, -2.965, 37.19]], "species": ["Zr", "Zr", "Zr", "Zr", "Rh", "Rh", "Rh", "Rh", "Zr", "Zr", "Zr", "Zr", "Zr", "Zr", "Zr", "Zr", "Rh", "Rh", "Rh", "Rh", "Zr", "Zr", "Zr", "Zr", "P", "P", "P", "P", "P", "Rh", "P", "P", "Al", "P", "Al", "P", "P", "Al", "Al", "Al", "In", "In", "In", "In", "In", "P", "P", "P", "P", "P", "Al", "P", "Al", "P", "Al", "P", "Al", "P", "Al", "P", "In", "In", "In", "In", "In", "P", "P", "P", "P", "P", "Al", "P", "Al", "P", "Al", "P", "Al", "P", "Al", "P", "In", "In", "In", "In", "In", "P", "P", "P", "P", "P", "Al", "P", "Al", "P", "Al", "P", "Al", "P", "Al", "P", "In", "In", "In", "In", "In", "P", "P", "P", "P", "P", "Al", "P", "Al", "P", "Al", "P", "Al", "P", "Al", "P", "P", "P", "P", "P", "P", "In", "In", "In", "In", "In", "Al", "Al", "P", "P", "Al", "Al", "Al", "P", "P", "P", "In", "Zr", "P", "P", "In", "P", "In", "In", "In", "Zr", "Zr", "P", "Zr", "Zr", "Rh", "Rh", "Rh", "Rh", "Zr", "P", "Zr", "Zr", "P", "Zr", "Zr", "Zr", "Rh", "Zr", "Rh", "Rh", "Rh", "Zr", "Zr", "Zr", "Zr", "Zr", "Zr", "Zr", "Zr", "Rh", "Rh", "Rh", "Rh", "Zr", "Zr", "Zr", "Zr", "Zr", "Zr", "Zr", "Zr", "Rh", "Rh", "Rh", "Rh", "Zr", "Zr", "Zr", "Zr"], "cartesian_positions_angstrom": [[-19.552, 5.117, -15.088], [-9.555, 2.176, -15.004], [-6.195, 2.127, -14.972], [-16.176, 5.169, -14.931], [-11.879, 0.821, -14.635], [-1.876, 0.814, -14.757], [-1.852, 3.619, -14.728], [-11.827, 3.708, -14.55], [-4.246, 4.998, -14.487], [-14.146, 2.316, -14.424], [-17.553, 2.285, -14.507], [-7.528, 4.988, -14.461], [-0.164, 2.255, -13.112], [-10.284, 5.209, -12.888], [-3.447, 2.15, -12.752], [-13.449, 5.159, -12.602], [-5.972, 3.459, -12.596], [-15.763, 1.013, -12.583], [-5.602, 0.704, -12.518], [-15.952, 3.87, -12.355], [-1.64, 5.124, -12.415], [-18.248, 5.291, -12.354], [-11.534, 2.34, -12.089], [-8.091, 1.777, -12.241], [-7.926, 4.558, -11.875], [-17.685, 2.363, -11.873], [-14.108, 2.62, -11.744], [-4.078, 4.533, -11.838], [-20.01, 3.788, -11.072], [-9.604, 3.505, -10.62], [-2.098, 1.362, -10.34], [-9.892, 1.2, -10.238], [-11.581, 5.14, -10.258], [-13.821, 1.104, -10.163], [-15.92, 5.374, -10.278], [-6.06, 1.383, -10.134], [-17.938, 1.166, -10.024], [-4.084, 5.774, -9.873], [-0.082, 5.78, -9.878], [-7.924, 5.657, -9.781], [-14.008, 2.743, -8.087], [-1.972, 2.804, -8.121], [-5.98, 2.839, -8.057], [-18.031, 2.882, -8.031], [-10.128, 2.819, -8.031], [-15.98, 4.363, -8.091], [-12.092, 4.408, -8.014], [-3.975, 4.376, -7.977], [-0.001, 4.411, -7.938], [-8.036, 4.295, -7.908], [-16.047, 0.0, -6.018], [-18.053, 1.294, -6.018], [-12.035, 0.0, -6.018], [-14.041, 1.294, -6.018], [-8.024, 0.0, -6.018], [-10.03, 1.294, -6.018], [-4.012, 0.0, -6.018], [-6.018, 1.294, -6.018], [-20.059, 0.0, -6.018], [-2.006, 1.294, -6.018], [-18.053, 2.846, -4.012], [-14.041, 2.846, -4.012], [-10.03, 2.846, -4.012], [-6.018, 2.846, -4.012], [-2.006, 2.846, -4.012], [-16.047, 4.398, -4.012], [-12.035, 4.398, -4.012], [-8.024, 4.398, -4.012], [-4.012, 4.398, -4.012], [-20.059, 4.398, -4.012], [-16.047, 0.0, -2.006], [-18.053, 1.294, -2.006], [-12.035, 0.0, -2.006], [-14.041, 1.294, -2.006], [-8.024, 0.0, -2.006], [-10.03, 1.294, -2.006], [-4.012, 0.0, -2.006], [-6.018, 1.294, -2.006], [-20.059, 0.0, -2.006], [-2.006, 1.294, -2.006], [-18.053, 2.846, 0.0], [-14.041, 2.846, 0.0], [-10.03, 2.846, 0.0], [-6.018, 2.846, 0.0], [-2.006, 2.846, 0.0], [-16.047, 4.398, 0.0], [-12.035, 4.398, 0.0], [-8.024, 4.398, 0.0], [-4.012, 4.398, 0.0], [-20.059, 4.398, 0.0], [-16.047, 0.0, 2.006], [-18.053, 1.294, 2.006], [-12.035, 0.0, 2.006], [-14.041, 1.294, 2.006], [-8.024, 0.0, 2.006], [-10.03, 1.294, 2.006], [-4.012, 0.0, 2.006], [-6.018, 1.294, 2.006], [-20.059, 0.0, 2.006], [-2.006, 1.294, 2.006], [-18.053, 2.846, 4.012], [-14.041, 2.846, 4.012], [-10.03, 2.846, 4.012], [-6.018, 2.846, 4.012], [-2.006, 2.846, 4.012], [-16.047, 4.398, 4.012], [-12.035, 4.398, 4.012], [-8.024, 4.398, 4.012], [-4.012, 4.398, 4.012], [-20.059, 4.398, 4.012], [-16.047, 0.0, 6.018], [-18.053, 1.294, 6.018], [-12.035, 0.0, 6.018], [-14.041, 1.294, 6.018], [-8.024, 0.0, 6.018], [-10.03, 1.294, 6.018], [-4.012, 0.0, 6.018], [-6.018, 1.294, 6.018], [-20.059, 0.0, 6.018], [-2.006, 1.294, 6.018], [-4.048, 4.307, 7.888], [-20.015, 4.336, 7.951], [-8.035, 4.337, 8.018], [-12.012, 4.41, 8.039], [-16.064, 4.464, 8.044], [-2.016, 2.856, 7.988], [-6.053, 2.75, 8.088], [-14.041, 2.901, 8.059], [-10.03, 2.791, 8.104], [-17.976, 2.807, 8.12], [-20.032, 5.703, 9.824], [-3.914, 5.477, 9.91], [-2.054, 1.311, 9.982], [-5.987, 1.013, 9.982], [-12.094, 5.754, 10.019], [-16.041, 5.815, 10.023], [-8.045, 5.478, 10.106], [-9.995, 1.251, 10.154], [-14.065, 1.436, 10.117], [-18.141, 1.472, 10.352], [-3.257, 3.499, 11.613], [-0.447, 2.04, 11.897], [-15.804, 4.566, 11.981], [-7.823, 4.107, 12.13], [-5.845, 2.267, 12.13], [-11.717, 4.874, 12.201], [-0.124, 4.848, 12.359], [-10.188, 2.178, 12.567], [-14.307, 2.134, 12.645], [-17.681, 0.559, 13.214], [-17.72, 3.411, 13.25], [-3.537, 5.254, 13.609], [-9.658, 5.024, 13.79], [-6.107, 5.158, 13.908], [-1.82, 3.548, 14.041], [-1.633, 0.745, 14.082], [-12.211, 0.659, 13.977], [-12.201, 3.495, 13.963], [-14.557, 4.97, 14.199], [-19.797, 2.173, 14.479], [-4.104, 2.109, 14.542], [-7.618, 2.276, 14.564], [-17.429, 4.918, 15.411], [0.059, 4.912, 15.65], [-10.317, 2.165, 15.769], [-13.629, 2.124, 15.78], [-15.803, 0.674, 16.236], [-3.515, 4.911, 16.163], [-5.957, 3.589, 16.222], [-15.813, 3.481, 16.236], [-5.95, 0.77, 16.322], [-11.617, 4.978, 16.324], [-8.362, 5.028, 16.44], [-18.196, 2.052, 16.453], [-1.494, 2.105, 16.554], [-14.35, 4.969, 18.044], [-4.237, 2.089, 17.992], [-17.604, 4.918, 18.105], [-7.657, 2.169, 17.938], [-19.984, 3.519, 18.224], [-9.984, 0.721, 18.232], [-19.987, 0.642, 18.191], [-9.993, 3.588, 18.246], [-12.218, 2.153, 18.628], [-2.218, 4.909, 18.816], [-15.611, 2.116, 18.709], [-5.575, 4.929, 18.656], [-18.35, 2.087, 19.995], [-8.298, 4.989, 20.068], [-1.539, 2.066, 20.018], [-11.491, 4.998, 20.045], [-4.012, 0.633, 20.439], [-13.812, 3.57, 20.348], [-4.015, 3.476, 20.428], [-13.797, 0.766, 20.347], [-16.28, 4.986, 20.754], [-6.351, 2.091, 20.735], [-19.678, 4.953, 20.715], [-9.546, 2.144, 20.743]]}}, {"contact_face": "(101)", "contact_strains_percent": [5.8, -3.5], "area_angstrom2": 114.2, "formula": "Al30In27P64Rh24Zr49", "electron_barrier_eV": 0.92, "hole_barrier_eV": 1.32, "interface_energy_J_per_m2": -0.24, "depth_of_the_deepest_atom_whose_bonding_differs_from_the_bulks_angstrom": 3.9, "k_mesh": [6, 2, 1], "largest_force_eV_per_angstrom": 0.076, "relaxation_settled": true, "thickest_mixed_layer_angstrom": 2.7, "contact_atoms": 73, "contact_atoms_over_3.6_angstrom_from_the_semiconductors": 31, "structure_from_the_learned_potential": {"lattice_angstrom": [[0.0, 5.692, 0.0], [-20.059, 0.0, 0.0], [-5.527, -0.326, 36.328]], "species": ["Zr", "Zr", "Zr", "Zr", "Rh", "Rh", "Rh", "Rh", "Zr", "Zr", "Zr", "Zr", "Zr", "P", "Zr", "Zr", "Rh", "Zr", "Rh", "Rh", "Zr", "Zr", "Zr", "Rh", "P", "P", "In", "P", "P", "P", "Zr", "P", "P", "Al", "P", "Al", "Al", "P", "Al", "Al", "In", "In", "P", "In", "In", "P", "In", "P", "P", "P", "Al", "P", "Al", "P", "Al", "P", "Al", "P", "Al", "P", "In", "In", "In", "In", "In", "P", "P", "P", "P", "P", "Al", "P", "Al", "P", "Al", "P", "Al", "P", "Al", "P", "In", "In", "In", "In", "In", "P", "P", "P", "P", "P", "Al", "P", "Al", "P", "Al", "P", "Al", "P", "Al", "P", "In", "In", "In", "In", "In", "P", "P", "P", "P", "P", "Al", "P", "Al", "P", "Al", "P", "Al", "P", "Al", "P", "P", "P", "P", "P", "P", "In", "In", "In", "In", "In", "Al", "Al", "Al", "P", "Al", "P", "Al", "Zr", "P", "Zr", "P", "Zr", "In", "Zr", "P", "P", "Zr", "Zr", "Zr", "Rh", "Rh", "Zr", "P", "P", "P", "Zr", "Rh", "Rh", "Zr", "Zr", "Zr", "Zr", "Rh", "Rh", "Rh", "Rh", "Zr", "Zr", "Zr", "Zr", "Zr", "Zr", "Zr", "Zr", "Rh", "Rh", "Rh", "Rh", "Zr", "Zr", "Zr", "Zr", "Zr", "Zr", "Zr", "Zr", "Rh", "Rh", "Rh", "Rh", "Zr", "Zr", "Zr", "Zr"], "cartesian_positions_angstrom": [[-9.388, 0.65, -15.558], [-4.202, 5.063, -15.665], [-19.313, 3.629, -15.326], [-14.458, 2.143, -15.13], [-1.989, 3.562, -15.178], [-6.97, 4.903, -15.259], [-12.094, 0.814, -14.976], [-17.126, 2.115, -14.748], [-1.248, 0.696, -14.973], [-6.244, 2.127, -14.958], [-11.616, 3.662, -14.702], [-16.429, 4.958, -14.633], [-8.843, 3.504, -13.579], [-0.63, 2.76, -13.263], [-3.353, 2.089, -13.225], [-18.83, 0.725, -13.062], [-8.172, 0.748, -13.273], [-13.825, 5.153, -12.866], [-2.731, 5.12, -13.012], [-13.198, 2.216, -12.664], [-10.681, 0.848, -12.586], [-5.519, 5.059, -12.943], [-15.981, 2.134, -12.288], [-18.609, 3.707, -12.251], [-16.502, 4.824, -12.041], [-11.514, 3.985, -12.046], [-6.308, 2.284, -11.968], [-7.733, 4.63, -11.655], [-3.881, 3.755, -11.344], [-1.908, 0.59, -11.039], [-1.322, 3.368, -10.902], [-18.013, 1.726, -10.469], [-13.898, 1.269, -10.47], [-19.485, 5.45, -10.361], [-10.049, 1.206, -10.039], [-16.0, 5.83, -9.994], [-11.956, 5.45, -10.034], [-5.921, 1.188, -9.744], [-3.896, 5.574, -9.841], [-8.018, 5.72, -9.657], [-14.048, 2.707, -8.189], [-1.952, 2.598, -8.175], [-20.025, 4.495, -8.191], [-18.086, 2.867, -8.098], [-10.083, 2.785, -8.063], [-16.017, 4.406, -8.075], [-5.897, 2.934, -7.934], [-12.092, 4.312, -7.996], [-8.04, 4.261, -7.865], [-3.836, 4.35, -7.855], [-16.047, 0.0, -6.018], [-18.053, 1.294, -6.018], [-12.035, 0.0, -6.018], [-14.041, 1.294, -6.018], [-8.024, 0.0, -6.018], [-10.03, 1.294, -6.018], [-4.012, 0.0, -6.018], [-6.018, 1.294, -6.018], [-20.059, 0.0, -6.018], [-2.006, 1.294, -6.018], [-18.053, 2.846, -4.012], [-14.041, 2.846, -4.012], [-10.03, 2.846, -4.012], [-6.018, 2.846, -4.012], [-2.006, 2.846, -4.012], [-16.047, 4.398, -4.012], [-12.035, 4.398, -4.012], [-8.024, 4.398, -4.012], [-4.012, 4.398, -4.012], [-20.059, 4.398, -4.012], [-16.047, 0.0, -2.006], [-18.053, 1.294, -2.006], [-12.035, 0.0, -2.006], [-14.041, 1.294, -2.006], [-8.024, 0.0, -2.006], [-10.03, 1.294, -2.006], [-4.012, 0.0, -2.006], [-6.018, 1.294, -2.006], [-20.059, 0.0, -2.006], [-2.006, 1.294, -2.006], [-18.053, 2.846, 0.0], [-14.041, 2.846, 0.0], [-10.03, 2.846, 0.0], [-6.018, 2.846, 0.0], [-2.006, 2.846, 0.0], [-16.047, 4.398, 0.0], [-12.035, 4.398, 0.0], [-8.024, 4.398, 0.0], [-4.012, 4.398, 0.0], [-20.059, 4.398, 0.0], [-16.047, 0.0, 2.006], [-18.053, 1.294, 2.006], [-12.035, 0.0, 2.006], [-14.041, 1.294, 2.006], [-8.024, 0.0, 2.006], [-10.03, 1.294, 2.006], [-4.012, 0.0, 2.006], [-6.018, 1.294, 2.006], [-20.059, 0.0, 2.006], [-2.006, 1.294, 2.006], [-18.053, 2.846, 4.012], [-14.041, 2.846, 4.012], [-10.03, 2.846, 4.012], [-6.018, 2.846, 4.012], [-2.006, 2.846, 4.012], [-16.047, 4.398, 4.012], [-12.035, 4.398, 4.012], [-8.024, 4.398, 4.012], [-4.012, 4.398, 4.012], [-20.059, 4.398, 4.012], [-16.047, 0.0, 6.018], [-18.053, 1.294, 6.018], [-12.035, 0.0, 6.018], [-14.041, 1.294, 6.018], [-8.024, 0.0, 6.018], [-10.03, 1.294, 6.018], [-4.012, 0.0, 6.018], [-6.018, 1.294, 6.018], [-20.059, 0.0, 6.018], [-2.006, 1.294, 6.018], [-8.034, 4.084, 7.652], [-16.022, 4.316, 7.968], [-4.03, 4.563, 8.132], [-12.033, 4.321, 8.102], [-0.03, 4.957, 8.25], [-5.852, 2.822, 7.999], [-18.177, 2.909, 8.079], [-14.007, 2.732, 8.113], [-10.076, 2.651, 8.137], [-2.185, 1.967, 8.538], [-2.191, 4.735, 9.664], [-8.024, 5.078, 9.677], [-19.356, 1.188, 9.804], [-6.914, 1.485, 9.893], [-15.562, 5.331, 10.031], [-9.998, 0.876, 10.082], [-12.079, 5.482, 10.217], [-4.852, 5.838, 10.431], [-13.881, 1.377, 10.402], [-19.714, 4.056, 10.653], [-17.72, 5.747, 11.069], [-1.601, 1.451, 11.381], [-9.462, 2.96, 11.608], [-6.34, 3.123, 11.769], [-4.006, 2.045, 11.945], [-15.168, 4.036, 11.993], [-8.373, 5.782, 12.307], [-15.779, 1.404, 12.371], [-2.88, 4.269, 12.497], [-13.244, 5.527, 12.486], [-18.759, 1.572, 12.557], [-12.828, 2.81, 12.727], [-10.924, 4.923, 12.856], [-5.629, 5.261, 12.942], [-0.384, 3.33, 13.053], [-17.725, 4.163, 13.16], [-7.757, 2.151, 13.832], [-2.63, 0.967, 13.922], [-0.182, 5.826, 14.372], [-5.152, 1.698, 14.482], [-15.088, 4.324, 14.608], [-10.144, 2.938, 14.619], [-14.332, 1.515, 14.71], [-9.453, 5.725, 14.828], [-4.26, 4.55, 14.917], [-19.36, 2.823, 15.102], [-7.041, 4.488, 15.087], [-12.165, 5.722, 15.118], [-17.104, 1.395, 15.192], [-2.019, 3.101, 15.361], [-2.766, 5.965, 16.708], [-17.81, 4.396, 16.651], [-12.799, 2.971, 16.543], [-7.744, 1.632, 16.58], [-5.414, 6.081, 16.948], [-0.426, 4.514, 17.122], [-15.527, 2.906, 16.999], [-10.467, 1.604, 16.925], [-4.737, 3.182, 17.314], [-19.888, 1.573, 17.43], [-14.835, 5.828, 17.284], [-9.763, 4.509, 17.256], [-2.128, 3.195, 18.924], [-17.186, 1.668, 18.861], [-12.166, 5.951, 18.675], [-7.074, 4.595, 18.697], [-6.346, 1.81, 19.068], [-1.472, 6.07, 19.296], [-16.625, 4.507, 19.138], [-11.475, 3.119, 18.992], [-4.111, 6.013, 19.608], [-19.292, 4.611, 19.679], [-14.212, 3.138, 19.392], [-9.081, 1.823, 19.424]]}, "structure_relaxed_in_r2scan": {"lattice_angstrom": [[0.0, 5.692, 0.0], [-20.059, 0.0, 0.0], [-5.533, -0.23, 36.269]], "species": ["Zr", "Zr", "Zr", "Zr", "Rh", "Rh", "Rh", "Rh", "Zr", "Zr", "Zr", "Zr", "Zr", "P", "Zr", "Zr", "Rh", "Zr", "Rh", "Rh", "Zr", "Zr", "Zr", "Rh", "P", "P", "In", "P", "P", "P", "Zr", "P", "P", "Al", "P", "Al", "Al", "P", "Al", "Al", "In", "In", "P", "In", "In", "P", "In", "P", "P", "P", "Al", "P", "Al", "P", "Al", "P", "Al", "P", "Al", "P", "In", "In", "In", "In", "In", "P", "P", "P", "P", "P", "Al", "P", "Al", "P", "Al", "P", "Al", "P", "Al", "P", "In", "In", "In", "In", "In", "P", "P", "P", "P", "P", "Al", "P", "Al", "P", "Al", "P", "Al", "P", "Al", "P", "In", "In", "In", "In", "In", "P", "P", "P", "P", "P", "Al", "P", "Al", "P", "Al", "P", "Al", "P", "Al", "P", "P", "P", "P", "P", "P", "In", "In", "In", "In", "In", "Al", "Al", "Al", "P", "Al", "P", "Al", "Zr", "P", "Zr", "P", "Zr", "In", "Zr", "P", "P", "Zr", "Zr", "Zr", "Rh", "Rh", "Zr", "P", "P", "P", "Zr", "Rh", "Rh", "Zr", "Zr", "Zr", "Zr", "Rh", "Rh", "Rh", "Rh", "Zr", "Zr", "Zr", "Zr", "Zr", "Zr", "Zr", "Zr", "Rh", "Rh", "Rh", "Rh", "Zr", "Zr", "Zr", "Zr", "Zr", "Zr", "Zr", "Zr", "Rh", "Rh", "Rh", "Rh", "Zr", "Zr", "Zr", "Zr"], "cartesian_positions_angstrom": [[-9.41, 0.664, -15.586], [-4.24, 5.122, -15.644], [-19.343, 3.683, -15.308], [-14.484, 2.135, -15.146], [-1.98, 3.635, -15.131], [-6.972, 4.862, -15.156], [-12.226, 0.687, -14.916], [-17.131, 2.09, -14.681], [-1.237, 0.715, -14.899], [-6.248, 2.211, -14.999], [-11.615, 3.592, -14.689], [-16.45, 4.958, -14.591], [-8.854, 3.549, -13.63], [-0.611, 2.765, -13.229], [-3.418, 2.236, -13.342], [-18.822, 0.779, -13.062], [-8.206, 0.817, -13.273], [-13.798, 5.107, -12.812], [-2.817, 5.295, -12.991], [-13.27, 2.065, -12.591], [-10.692, 0.995, -12.598], [-5.524, 5.268, -12.809], [-16.006, 2.096, -12.228], [-18.634, 3.823, -12.371], [-16.47, 4.779, -12.007], [-11.559, 3.886, -12.018], [-6.388, 2.423, -11.991], [-7.836, 4.728, -11.689], [-3.899, 3.745, -11.339], [-1.838, 0.658, -11.038], [-1.394, 3.437, -10.895], [-17.959, 1.639, -10.356], [-13.958, 1.226, -10.379], [-19.543, 5.494, -10.314], [-10.056, 1.208, -10.034], [-16.054, 5.78, -9.926], [-11.963, 5.434, -10.062], [-5.916, 1.162, -9.837], [-3.823, 5.609, -9.886], [-8.028, 5.724, -9.646], [-14.038, 2.71, -8.171], [-1.98, 2.622, -8.171], [-20.036, 4.5, -8.176], [-18.103, 2.872, -8.077], [-10.097, 2.792, -8.068], [-16.021, 4.375, -8.028], [-5.882, 2.901, -7.982], [-12.093, 4.326, -7.995], [-8.025, 4.246, -7.866], [-3.865, 4.384, -7.88], [-16.047, 0.0, -6.018], [-18.053, 1.294, -6.018], [-12.035, 0.0, -6.018], [-14.041, 1.294, -6.018], [-8.024, 0.0, -6.018], [-10.03, 1.294, -6.018], [-4.012, 0.0, -6.018], [-6.018, 1.294, -6.018], [-20.059, 0.0, -6.018], [-2.006, 1.294, -6.018], [-18.053, 2.846, -4.012], [-14.041, 2.846, -4.012], [-10.03, 2.846, -4.012], [-6.018, 2.846, -4.012], [-2.006, 2.846, -4.012], [-16.047, 4.398, -4.012], [-12.035, 4.398, -4.012], [-8.024, 4.398, -4.012], [-4.012, 4.398, -4.012], [-20.059, 4.398, -4.012], [-16.047, 0.0, -2.006], [-18.053, 1.294, -2.006], [-12.035, 0.0, -2.006], [-14.041, 1.294, -2.006], [-8.024, 0.0, -2.006], [-10.03, 1.294, -2.006], [-4.012, 0.0, -2.006], [-6.018, 1.294, -2.006], [-20.059, 0.0, -2.006], [-2.006, 1.294, -2.006], [-18.053, 2.846, 0.0], [-14.041, 2.846, 0.0], [-10.03, 2.846, 0.0], [-6.018, 2.846, 0.0], [-2.006, 2.846, 0.0], [-16.047, 4.398, 0.0], [-12.035, 4.398, 0.0], [-8.024, 4.398, 0.0], [-4.012, 4.398, 0.0], [-20.059, 4.398, 0.0], [-16.047, 0.0, 2.006], [-18.053, 1.294, 2.006], [-12.035, 0.0, 2.006], [-14.041, 1.294, 2.006], [-8.024, 0.0, 2.006], [-10.03, 1.294, 2.006], [-4.012, 0.0, 2.006], [-6.018, 1.294, 2.006], [-20.059, 0.0, 2.006], [-2.006, 1.294, 2.006], [-18.053, 2.846, 4.012], [-14.041, 2.846, 4.012], [-10.03, 2.846, 4.012], [-6.018, 2.846, 4.012], [-2.006, 2.846, 4.012], [-16.047, 4.398, 4.012], [-12.035, 4.398, 4.012], [-8.024, 4.398, 4.012], [-4.012, 4.398, 4.012], [-20.059, 4.398, 4.012], [-16.047, 0.0, 6.018], [-18.053, 1.294, 6.018], [-12.035, 0.0, 6.018], [-14.041, 1.294, 6.018], [-8.024, 0.0, 6.018], [-10.03, 1.294, 6.018], [-4.012, 0.0, 6.018], [-6.018, 1.294, 6.018], [-20.059, 0.0, 6.018], [-2.006, 1.294, 6.018], [-8.062, 4.079, 7.645], [-16.051, 4.305, 7.975], [-3.966, 4.494, 8.129], [-12.027, 4.324, 8.09], [-0.058, 4.749, 8.13], [-5.877, 2.842, 8.015], [-18.162, 2.839, 8.099], [-14.006, 2.749, 8.12], [-10.086, 2.618, 8.163], [-2.215, 2.127, 8.534], [-2.116, 4.935, 9.614], [-8.033, 5.021, 9.696], [-19.53, 0.977, 9.571], [-6.973, 1.471, 9.859], [-15.744, 5.356, 10.048], [-10.01, 0.835, 10.093], [-12.117, 5.453, 10.222], [-4.945, 5.804, 10.382], [-14.005, 1.337, 10.345], [-19.756, 3.89, 10.61], [-17.904, 5.855, 11.067], [-1.586, 1.434, 11.406], [-9.545, 2.959, 11.586], [-6.392, 3.172, 11.649], [-4.039, 2.045, 11.786], [-15.195, 4.135, 12.003], [-8.394, 5.779, 12.319], [-15.82, 1.518, 12.378], [-2.976, 4.193, 12.514], [-13.234, 5.62, 12.427], [-18.749, 1.666, 12.645], [-12.832, 2.862, 12.737], [-10.988, 5.016, 12.945], [-5.641, 5.283, 12.961], [-0.434, 3.385, 13.053], [-17.753, 4.248, 13.147], [-7.795, 2.284, 13.771], [-2.658, 0.935, 13.847], [-0.22, 5.908, 14.394], [-5.181, 1.797, 14.406], [-15.143, 4.421, 14.579], [-10.196, 3.015, 14.592], [-14.378, 1.65, 14.648], [-9.458, 5.892, 14.755], [-4.302, 4.552, 14.899], [-19.383, 2.976, 15.084], [-7.118, 4.552, 15.123], [-12.23, 5.766, 15.162], [-17.136, 1.436, 15.208], [-2.065, 3.094, 15.334], [-2.759, 6.033, 16.656], [-17.834, 4.462, 16.681], [-12.832, 3.032, 16.495], [-7.744, 1.744, 16.549], [-5.417, 6.192, 16.916], [-0.488, 4.595, 17.114], [-15.571, 2.972, 16.972], [-10.479, 1.705, 16.897], [-4.804, 3.283, 17.291], [-19.947, 1.666, 17.374], [-14.866, 5.922, 17.275], [-9.824, 4.648, 17.197], [-2.147, 3.278, 18.929], [-17.249, 1.715, 18.867], [-12.242, 6.041, 18.643], [-7.172, 4.719, 18.674], [-6.38, 1.976, 19.042], [-1.518, 6.148, 19.31], [-16.705, 4.592, 19.117], [-11.522, 3.282, 18.916], [-4.168, 6.13, 19.561], [-19.34, 4.621, 19.675], [-14.262, 3.246, 19.323], [-9.132, 1.928, 19.373]]}}, {"contact_face": "(100)", "contact_strains_percent": [3.0, 0.6], "area_angstrom2": 114.2, "formula": "Al30In32P65Rh24Zr61", "electron_barrier_eV": 0.9, "hole_barrier_eV": 1.33, "interface_energy_J_per_m2": -0.02, "rough_electron_barriers_at_the_semiconductors_upper_and_lower_faces_from_the_field_in_its_middle_eV": [0.81, 0.99], "depth_of_the_deepest_atom_whose_bonding_differs_from_the_bulks_angstrom": 3.9, "k_mesh": [6, 2, 1], "largest_force_eV_per_angstrom": 0.087, "relaxation_settled": true, "thickest_mixed_layer_angstrom": 2.9, "contact_atoms": 85, "contact_atoms_over_3.6_angstrom_from_the_semiconductors": 48, "structure_from_the_learned_potential": {"lattice_angstrom": [[0.0, 5.692, 0.0], [-20.059, 0.0, 0.0], [6.242, 1.413, 40.114]], "species": ["Zr", "Zr", "Zr", "Zr", "Zr", "Zr", "Rh", "Rh", "Rh", "Rh", "Rh", "Rh", "Zr", "P", "Zr", "Zr", "Zr", "Zr", "P", "Zr", "Zr", "P", "Zr", "Zr", "Zr", "P", "Zr", "P", "Zr", "Zr", "P", "In", "In", "In", "In", "In", "Al", "P", "P", "Al", "P", "P", "Al", "P", "Al", "Al", "In", "In", "In", "P", "In", "P", "In", "P", "P", "P", "Al", "P", "Al", "P", "Al", "P", "Al", "P", "Al", "P", "In", "In", "In", "In", "In", "P", "P", "P", "P", "P", "Al", "P", "Al", "P", "Al", "P", "Al", "P", "Al", "P", "In", "In", "In", "In", "In", "P", "P", "P", "P", "P", "Al", "P", "Al", "P", "Al", "P", "Al", "P", "Al", "P", "In", "In", "In", "In", "In", "P", "P", "P", "P", "P", "Al", "P", "Al", "P", "Al", "P", "Al", "P", "Al", "P", "P", "P", "P", "P", "In", "P", "In", "In", "In", "In", "Al", "Al", "Al", "P", "Al", "P", "P", "Al", "P", "In", "In", "P", "P", "Zr", "P", "Zr", "Zr", "Zr", "Zr", "Zr", "P", "Zr", "Zr", "Zr", "Zr", "Zr", "Zr", "P", "Rh", "Rh", "Rh", "Rh", "Rh", "Rh", "Zr", "Zr", "Zr", "Zr", "Zr", "Zr", "Zr", "Zr", "Zr", "Zr", "Zr", "Zr", "Rh", "Rh", "Rh", "Rh", "Rh", "Rh", "Zr", "Zr", "Zr", "Zr", "Zr", "Zr", "Zr", "Zr", "Zr", "Zr", "Zr", "Zr", "Rh", "Rh", "Rh", "Rh", "Rh", "Rh", "Zr", "Zr", "Zr", "Zr", "Zr", "Zr"], "cartesian_positions_angstrom": [[-17.406, 1.586, -16.982], [-4.1, 1.658, -17.122], [-10.544, 1.542, -16.97], [-12.769, 4.409, -16.856], [-19.573, 4.45, -16.757], [-6.108, 4.412, -16.693], [-1.886, 5.907, -15.679], [-1.653, 3.0, -15.762], [-8.557, 2.956, -15.73], [-8.516, 5.802, -15.736], [-15.019, 2.901, -15.624], [-15.029, 5.866, -15.664], [-6.397, 1.619, -14.949], [-4.32, 5.7, -15.067], [-12.451, 1.79, -14.752], [-19.432, 1.695, -14.677], [-17.292, 4.305, -14.679], [-10.483, 4.445, -14.477], [-16.742, 1.455, -14.428], [-3.789, 3.311, -14.341], [-13.7, 4.411, -13.894], [-1.777, 1.585, -13.635], [-0.569, 4.747, -13.578], [-7.25, 4.391, -13.544], [-9.444, 1.506, -12.964], [-11.961, 5.946, -12.755], [-14.734, 1.408, -12.668], [-6.941, 1.058, -12.542], [-4.078, 0.59, -12.393], [-17.825, 0.462, -12.211], [-9.272, 4.16, -12.067], [-15.833, 4.059, -11.907], [-18.739, 3.334, -11.865], [-11.9, 3.2, -11.727], [-2.29, 3.504, -11.55], [-5.231, 3.419, -11.606], [-8.039, 5.648, -10.359], [-2.104, 1.232, -10.194], [-10.041, 1.318, -10.239], [-0.101, 5.548, -10.236], [-13.971, 1.335, -10.082], [-5.859, 1.267, -10.036], [-12.006, 5.617, -10.071], [-18.259, 1.439, -9.939], [-16.053, 5.909, -9.88], [-3.994, 5.55, -9.668], [-1.963, 2.743, -8.071], [-9.965, 2.811, -8.127], [-13.988, 2.862, -8.052], [-8.018, 4.466, -8.159], [-6.087, 2.848, -8.016], [-0.069, 4.441, -8.077], [-18.083, 2.984, -7.914], [-16.023, 4.43, -8.014], [-11.977, 4.384, -7.997], [-3.988, 4.228, -7.811], [-16.047, 0.0, -6.018], [-18.053, 1.294, -6.018], [-12.035, 0.0, -6.018], [-14.041, 1.294, -6.018], [-8.024, 0.0, -6.018], [-10.03, 1.294, -6.018], [-4.012, 0.0, -6.018], [-6.018, 1.294, -6.018], [-20.059, 0.0, -6.018], [-2.006, 1.294, -6.018], [-18.053, 2.846, -4.012], [-14.041, 2.846, -4.012], [-10.03, 2.846, -4.012], [-6.018, 2.846, -4.012], [-2.006, 2.846, -4.012], [-16.047, 4.398, -4.012], [-12.035, 4.398, -4.012], [-8.024, 4.398, -4.012], [-4.012, 4.398, -4.012], [-20.059, 4.398, -4.012], [-16.047, 0.0, -2.006], [-18.053, 1.294, -2.006], [-12.035, 0.0, -2.006], [-14.041, 1.294, -2.006], [-8.024, 0.0, -2.006], [-10.03, 1.294, -2.006], [-4.012, 0.0, -2.006], [-6.018, 1.294, -2.006], [-20.059, 0.0, -2.006], [-2.006, 1.294, -2.006], [-18.053, 2.846, 0.0], [-14.041, 2.846, 0.0], [-10.03, 2.846, 0.0], [-6.018, 2.846, 0.0], [-2.006, 2.846, 0.0], [-16.047, 4.398, 0.0], [-12.035, 4.398, 0.0], [-8.024, 4.398, 0.0], [-4.012, 4.398, 0.0], [-20.059, 4.398, 0.0], [-16.047, 0.0, 2.006], [-18.053, 1.294, 2.006], [-12.035, 0.0, 2.006], [-14.041, 1.294, 2.006], [-8.024, 0.0, 2.006], [-10.03, 1.294, 2.006], [-4.012, 0.0, 2.006], [-6.018, 1.294, 2.006], [-20.059, 0.0, 2.006], [-2.006, 1.294, 2.006], [-18.053, 2.846, 4.012], [-14.041, 2.846, 4.012], [-10.03, 2.846, 4.012], [-6.018, 2.846, 4.012], [-2.006, 2.846, 4.012], [-16.047, 4.398, 4.012], [-12.035, 4.398, 4.012], [-8.024, 4.398, 4.012], [-4.012, 4.398, 4.012], [-20.059, 4.398, 4.012], [-16.047, 0.0, 6.018], [-18.053, 1.294, 6.018], [-12.035, 0.0, 6.018], [-14.041, 1.294, 6.018], [-8.024, 0.0, 6.018], [-10.03, 1.294, 6.018], [-4.012, 0.0, 6.018], [-6.018, 1.294, 6.018], [-20.059, 0.0, 6.018], [-2.006, 1.294, 6.018], [-7.953, 4.214, 7.878], [-12.083, 4.359, 7.896], [-3.972, 4.226, 7.869], [-16.054, 4.473, 8.051], [-10.058, 2.857, 7.964], [-0.049, 4.487, 8.16], [-18.087, 2.917, 8.066], [-14.105, 2.819, 8.097], [-1.924, 2.697, 8.151], [-5.943, 2.638, 8.168], [-8.096, 5.466, 9.811], [-12.099, 5.692, 9.819], [-3.86, 5.522, 9.756], [-9.99, 1.244, 9.997], [-15.917, 5.886, 10.001], [-6.026, 0.906, 10.167], [-13.91, 1.481, 10.308], [-19.951, 5.637, 10.392], [-17.986, 1.542, 10.285], [-11.2, 3.338, 11.115], [-2.244, 1.766, 10.85], [-2.285, 4.479, 11.418], [-8.9, 4.372, 11.753], [-7.561, 2.16, 11.908], [-15.705, 4.408, 11.829], [-19.758, 2.962, 12.008], [-10.897, 0.522, 12.591], [-4.452, 0.332, 12.496], [-17.876, 5.748, 12.436], [-13.618, 3.091, 12.637], [-5.446, 3.264, 12.833], [-0.99, 0.219, 13.239], [-14.636, 0.29, 13.698], [-7.398, 5.115, 13.708], [-16.78, 2.936, 13.698], [-2.947, 3.039, 13.555], [-10.31, 3.383, 13.973], [-8.812, 1.429, 13.923], [-12.468, 4.67, 14.652], [-19.023, 4.398, 14.437], [-19.024, 1.598, 14.404], [-5.377, 1.603, 14.751], [-12.439, 1.744, 14.716], [-5.213, 4.431, 14.946], [-3.091, 5.926, 15.626], [-9.927, 5.928, 15.879], [-14.571, 3.085, 15.785], [-16.839, 5.851, 15.749], [-7.791, 2.925, 15.868], [-0.905, 3.014, 15.723], [-19.947, 5.861, 16.757], [-13.33, 5.926, 16.874], [-6.566, 5.807, 16.898], [-17.817, 3.015, 16.814], [-11.187, 3.096, 16.958], [-4.288, 2.96, 16.882], [-2.163, 4.426, 17.834], [-15.577, 4.469, 17.943], [-8.822, 4.412, 18.004], [-2.173, 1.558, 17.844], [-15.582, 1.592, 17.92], [-8.814, 1.566, 18.046], [-17.792, 5.856, 18.946], [-11.095, 5.876, 19.06], [-4.316, 5.802, 19.053], [-20.021, 2.995, 18.892], [-13.388, 3.033, 19.019], [-6.599, 2.955, 19.037], [-3.251, 2.962, 20.036], [-16.695, 3.004, 19.988], [-9.997, 3.033, 20.079], [-1.056, 5.838, 19.987], [-14.486, 5.885, 20.09], [-7.72, 5.793, 20.1], [-5.531, 1.539, 21.121], [-18.958, 1.562, 21.029], [-12.284, 1.572, 21.106], [-5.529, 4.386, 21.126], [-18.983, 4.47, 21.037], [-12.302, 4.446, 21.103], [-1.08, 2.982, 22.113], [-14.505, 2.973, 22.27], [-7.776, 2.973, 22.302], [-3.171, 5.82, 22.21], [-16.68, 5.867, 22.346], [-9.92, 5.826, 22.3]]}, "structure_relaxed_in_r2scan": {"lattice_angstrom": [[0.0, 5.692, 0.0], [-20.059, 0.0, 0.0], [6.317, 1.395, 40.02]], "species": ["Zr", "Zr", "Zr", "Zr", "Zr", "Zr", "Rh", "Rh", "Rh", "Rh", "Rh", "Rh", "Zr", "P", "Zr", "Zr", "Zr", "Zr", "P", "Zr", "Zr", "P", "Zr", "Zr", "Zr", "P", "Zr", "P", "Zr", "Zr", "P", "In", "In", "In", "In", "In", "Al", "P", "P", "Al", "P", "P", "Al", "P", "Al", "Al", "In", "In", "In", "P", "In", "P", "In", "P", "P", "P", "Al", "P", "Al", "P", "Al", "P", "Al", "P", "Al", "P", "In", "In", "In", "In", "In", "P", "P", "P", "P", "P", "Al", "P", "Al", "P", "Al", "P", "Al", "P", "Al", "P", "In", "In", "In", "In", "In", "P", "P", "P", "P", "P", "Al", "P", "Al", "P", "Al", "P", "Al", "P", "Al", "P", "In", "In", "In", "In", "In", "P", "P", "P", "P", "P", "Al", "P", "Al", "P", "Al", "P", "Al", "P", "Al", "P", "P", "P", "P", "P", "In", "P", "In", "In", "In", "In", "Al", "Al", "Al", "P", "Al", "P", "P", "Al", "P", "In", "In", "P", "P", "Zr", "P", "Zr", "Zr", "Zr", "Zr", "Zr", "P", "Zr", "Zr", "Zr", "Zr", "Zr", "Zr", "P", "Rh", "Rh", "Rh", "Rh", "Rh", "Rh", "Zr", "Zr", "Zr", "Zr", "Zr", "Zr", "Zr", "Zr", "Zr", "Zr", "Zr", "Zr", "Rh", "Rh", "Rh", "Rh", "Rh", "Rh", "Zr", "Zr", "Zr", "Zr", "Zr", "Zr", "Zr", "Zr", "Zr", "Zr", "Zr", "Zr", "Rh", "Rh", "Rh", "Rh", "Rh", "Rh", "Zr", "Zr", "Zr", "Zr", "Zr", "Zr"], "cartesian_positions_angstrom": [[-17.389, 1.63, -16.968], [-4.171, 1.683, -17.093], [-10.516, 1.559, -16.988], [-12.851, 4.448, -16.811], [-19.602, 4.542, -16.762], [-6.202, 4.392, -16.7], [-1.853, 5.928, -15.655], [-1.621, 3.054, -15.682], [-8.563, 2.931, -15.626], [-8.547, 5.781, -15.652], [-15.052, 2.964, -15.597], [-15.018, 5.946, -15.604], [-6.421, 1.557, -14.881], [-4.327, 5.651, -15.113], [-12.534, 1.819, -14.85], [-19.415, 1.737, -14.678], [-17.23, 4.436, -14.78], [-10.534, 4.426, -14.504], [-16.732, 1.556, -14.392], [-3.805, 3.265, -14.371], [-13.705, 4.481, -13.85], [-1.757, 1.573, -13.634], [-0.651, 4.743, -13.556], [-7.367, 4.367, -13.533], [-9.459, 1.496, -12.955], [-11.907, 6.017, -12.851], [-14.671, 1.424, -12.67], [-6.952, 0.971, -12.493], [-3.963, 0.506, -12.432], [-17.771, 0.48, -12.251], [-9.318, 4.094, -11.99], [-15.865, 3.976, -11.863], [-18.787, 3.305, -11.928], [-11.924, 3.25, -11.702], [-2.36, 3.495, -11.503], [-5.274, 3.305, -11.678], [-8.06, 5.607, -10.362], [-2.088, 1.238, -10.182], [-10.07, 1.288, -10.252], [-0.058, 5.562, -10.263], [-13.929, 1.292, -10.071], [-5.87, 1.273, -10.034], [-11.999, 5.527, -10.04], [-18.208, 1.416, -9.956], [-16.01, 5.88, -9.893], [-3.996, 5.553, -9.698], [-1.946, 2.744, -8.071], [-9.964, 2.79, -8.14], [-13.984, 2.848, -8.058], [-8.014, 4.456, -8.145], [-6.074, 2.849, -8.015], [-0.056, 4.448, -8.091], [-18.082, 2.963, -7.937], [-16.022, 4.415, -8.01], [-11.97, 4.36, -7.955], [-3.978, 4.239, -7.829], [-16.047, 0.0, -6.018], [-18.053, 1.294, -6.018], [-12.035, 0.0, -6.018], [-14.041, 1.294, -6.018], [-8.024, 0.0, -6.018], [-10.03, 1.294, -6.018], [-4.012, 0.0, -6.018], [-6.018, 1.294, -6.018], [-20.059, 0.0, -6.018], [-2.006, 1.294, -6.018], [-18.053, 2.846, -4.012], [-14.041, 2.846, -4.012], [-10.03, 2.846, -4.012], [-6.018, 2.846, -4.012], [-2.006, 2.846, -4.012], [-16.047, 4.398, -4.012], [-12.035, 4.398, -4.012], [-8.024, 4.398, -4.012], [-4.012, 4.398, -4.012], [-20.059, 4.398, -4.012], [-16.047, 0.0, -2.006], [-18.053, 1.294, -2.006], [-12.035, 0.0, -2.006], [-14.041, 1.294, -2.006], [-8.024, 0.0, -2.006], [-10.03, 1.294, -2.006], [-4.012, 0.0, -2.006], [-6.018, 1.294, -2.006], [-20.059, 0.0, -2.006], [-2.006, 1.294, -2.006], [-18.053, 2.846, 0.0], [-14.041, 2.846, 0.0], [-10.03, 2.846, 0.0], [-6.018, 2.846, 0.0], [-2.006, 2.846, 0.0], [-16.047, 4.398, 0.0], [-12.035, 4.398, 0.0], [-8.024, 4.398, 0.0], [-4.012, 4.398, 0.0], [-20.059, 4.398, 0.0], [-16.047, 0.0, 2.006], [-18.053, 1.294, 2.006], [-12.035, 0.0, 2.006], [-14.041, 1.294, 2.006], [-8.024, 0.0, 2.006], [-10.03, 1.294, 2.006], [-4.012, 0.0, 2.006], [-6.018, 1.294, 2.006], [-20.059, 0.0, 2.006], [-2.006, 1.294, 2.006], [-18.053, 2.846, 4.012], [-14.041, 2.846, 4.012], [-10.03, 2.846, 4.012], [-6.018, 2.846, 4.012], [-2.006, 2.846, 4.012], [-16.047, 4.398, 4.012], [-12.035, 4.398, 4.012], [-8.024, 4.398, 4.012], [-4.012, 4.398, 4.012], [-20.059, 4.398, 4.012], [-16.047, 0.0, 6.018], [-18.053, 1.294, 6.018], [-12.035, 0.0, 6.018], [-14.041, 1.294, 6.018], [-8.024, 0.0, 6.018], [-10.03, 1.294, 6.018], [-4.012, 0.0, 6.018], [-6.018, 1.294, 6.018], [-20.059, 0.0, 6.018], [-2.006, 1.294, 6.018], [-7.967, 4.216, 7.877], [-12.075, 4.356, 7.903], [-3.97, 4.241, 7.889], [-16.046, 4.478, 8.065], [-10.065, 2.841, 7.98], [-0.028, 4.502, 8.145], [-18.08, 2.914, 8.084], [-14.101, 2.821, 8.088], [-1.902, 2.714, 8.173], [-5.948, 2.65, 8.168], [-8.105, 5.467, 9.806], [-12.062, 5.709, 9.804], [-3.862, 5.545, 9.776], [-9.973, 1.268, 10.029], [-15.9, 5.887, 10.015], [-6.045, 0.91, 10.17], [-13.875, 1.466, 10.271], [-19.942, 5.571, 10.403], [-17.95, 1.544, 10.312], [-11.213, 3.398, 11.153], [-2.224, 1.758, 10.866], [-2.302, 4.493, 11.358], [-8.88, 4.359, 11.741], [-7.62, 2.068, 11.911], [-15.687, 4.439, 11.896], [-19.734, 2.948, 12.165], [-10.866, 0.524, 12.668], [-4.522, 0.401, 12.525], [-17.897, 5.755, 12.415], [-13.632, 3.021, 12.608], [-5.497, 3.162, 12.914], [-0.978, 0.178, 13.282], [-14.568, 0.239, 13.832], [-7.414, 5.085, 13.726], [-16.808, 2.941, 13.711], [-2.972, 3.098, 13.522], [-10.304, 3.376, 13.988], [-8.801, 1.421, 14.016], [-12.46, 4.598, 14.63], [-18.986, 4.418, 14.475], [-19.002, 1.585, 14.445], [-5.371, 1.609, 14.827], [-12.4, 1.689, 14.684], [-5.222, 4.446, 14.886], [-3.079, 5.959, 15.609], [-9.918, 5.846, 15.925], [-14.568, 3.066, 15.79], [-16.842, 5.858, 15.804], [-7.788, 2.954, 15.93], [-0.924, 3.044, 15.697], [-19.97, 5.886, 16.739], [-13.343, 5.912, 16.878], [-6.594, 5.814, 16.927], [-17.829, 3.021, 16.786], [-11.198, 3.07, 16.97], [-4.288, 3.017, 16.9], [-2.145, 4.468, 17.77], [-15.584, 4.473, 17.943], [-8.817, 4.402, 18.011], [-2.156, 1.597, 17.761], [-15.595, 1.596, 17.914], [-8.825, 1.572, 18.026], [-17.827, 5.87, 18.91], [-11.136, 5.869, 19.032], [-4.305, 5.845, 19.093], [-20.054, 3.02, 18.885], [-13.374, 3.035, 18.976], [-6.547, 2.97, 19.011], [-3.247, 2.994, 19.993], [-16.707, 3.034, 19.923], [-10.059, 3.026, 20.02], [-1.084, 5.866, 19.965], [-14.52, 5.89, 20.029], [-7.727, 5.818, 20.063], [-5.573, 1.553, 21.143], [-18.928, 1.567, 20.997], [-12.336, 1.619, 21.11], [-5.585, 4.39, 21.131], [-18.985, 4.472, 20.974], [-12.356, 4.473, 21.109], [-1.081, 2.969, 22.057], [-14.521, 3.047, 22.153], [-7.816, 2.992, 22.147], [-3.136, 5.808, 22.168], [-16.75, 5.878, 22.304], [-9.99, 5.863, 22.168]]}}], "notes_on_the_results": {"notes": ["in cells 1 and 2 the two interfaces together are rich in the semiconductor's anions, as the search could choose among a face's endings and add atoms; a real contact with fewer to draw on could have another barrier", "in all of its cells the two crystals have mixed, so the interface isn't abrupt: the barrier there is that of the mixed layer found, and not of the contact's own crystal and face, and the interface energy includes the heat of that reaction, as far as this thin cell and short search let it go", "the search could add or remove atoms at the chemical potentials given, as if from a reservoir, and the interface energy includes what that gained; had the two crystals been their only source, with pure elements left over or the alloy's proportions shifted, the same cells would give 0.15 J/m², or less if those elements reacted in turn"]}, "run_times": ["structure search with the learned potential PET-MAD, 3 runs (194 to 212 atoms): 807 to 1,007 s each on 16 vCPUs (AMD EPYC).", "r²SCAN relaxation in our DFT code, 2 runs (194 to 199 atoms): 580 to 952 s each on 16 vCPUs (Intel Xeon).", "r²SCAN single point in our DFT code (199 atoms): 611 s on 60 vCPUs (AMD EPYC).", "r²SCAN single point in our DFT code, 2 runs (194 to 212 atoms): 173 to 204 s each on 60 vCPUs (Intel Xeon).", "r²SCAN relaxation in our DFT code (212 atoms): 275 s on 60 vCPUs (Intel Xeon)."]}